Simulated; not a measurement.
{"formula": "Ba3MgNb2O9", "space_group": "P-3m1", "property": "point defect", "of": {"defect": "Al on Mg's site"}, "method": {"name": "r²SCAN supercell at one k-point, searched from several starting structures in PBEsol, corrected for its size, and set against HSE06's band edges", "program": "VASP 6.6.1, with our DFT code for the band edges and the permittivity, and pydefect 0.10.1 for the correction", "known_error": "Twenty donors' levels were 0.15 eV from measured ones on average, but the seven deeper than 0.1 eV were 0.4 off and the worst 1.4; formation energies were 0.5 eV off for Schottky and Frenkel pairs, nearly all in halides, and a like calculation of neutral oxygen vacancies was 0.8 eV off."}, "notes": ["Charges from +1 to −1 were calculated, in a supercell of 90 atoms whose images lie 10.0 Å apart. There, at one mean-value k-point, away from Γ, VASP relaxed seven defect structures with PBEsol, and then, with r²SCAN, the best at each charge that the defect held. A relaxation stops, often at its first step in the second functional, once it is predicted to gain under 4 meV more in the first or 8 meV in the second, and that gain is counted. One that runs out of steps may have up to 50 meV left. The size correction (after Kumagai and Oba) uses a static permittivity of 27 to 45 by axis.", "Only the nearest neighbours are listed, so longer bonds may be left out. In such a compound of Nb, HSE06's gap may be too wide as well as too narrow, and the levels' depths err with it. The edges' error also passes into the formation energies of charged states, and of those with a shallow or localised carrier.", "The remaining notes are on the crystal's structure and ground state.", "In a wide-gap oxide of Ti, V, Nb, Ta, Mo or W, the gap in r²SCAN is typically 0 to 15% below the measured edge of absorption, by our tests."], "caution": "Some of these results are doubtful; see the notes after them.", "structure": {"cell": {"a": 5.785, "c": 7.1}, "sites": [["Ba", "1a", 0, 0, 0], ["Ba", "2d", "1/3", "2/3", 0.3331], ["Mg", "1b", 0, 0, 0.5], ["Nb", "2d", "1/3", "2/3", 0.8212], ["O", "3e", 0.5, 0, 0], ["O", "6i", 0.1718, 0.8282, 0.6745]], "relaxed_in": "r²SCAN", "starting_structure": "a measured one from the Crystallography Open Database"}, "values": {"host_band_gap_eV": 4.27, "stable_charges": [1, 0], "further_charges_may_be_stable": true, "transition_levels": [{"charges": "+1/0", "above_valence_band_eV": null, "below_conduction_band_eV": null}], "formation_energy_with_fermi_level_at_valence_band_top_eV": {"+1": -3.67, "0": null}, "formation_energy_with_fermi_level_in_mid_gap_eV": -1.53, "growth_for_these_energies": {"favours_the_defect": "most", "chemical_potentials_from_elements_at_0_K_eV": {"Al": -2.01, "Mg": -2.28}, "in_equilibrium_with": ["solid BaAl₂O₄ from the Materials Project", "solid BaNbO₃ from the Materials Project", "solid Ba₄AlNbO₈ (structure by analogy)", "solid Ba₇Nb₆O₂₁ (structure by analogy)"]}, "unpaired_electrons": {"+1": 0, "0": 1}}, "ground_state": {"method": "r²SCAN", "program": "our DFT code", "energy_above_hull_meV_per_atom": 0, "magnetic_order": "none"}, "notes_on_the_results": {"notes": ["Aligned by the mean electrostatic potential, HSE06's valence-band top lies 0.74 eV below r²SCAN's, and its conduction-band bottom 0.30 eV above r²SCAN's, whose gap is 3.24 eV with the supercell's settings. Unless it is said below, a deep level stays put while those edges move, so its depth changes by that edge's shift.", "It isn't known whether the defect can turn negative.", "At a charge of +1, it has 6 O at 1.98 to 2.00 Å, where Mg had 6 O at 2.12 Å. At a charge of 0 the defect has the localised electron. 49% of its orbital is on one Nb, with 18% in all on two more Nb nearby. The first Nb's 6 bonds to O, of 1.94 to 2.09 Å, lengthen by between 0.00 and 0.08 Å.", "The following capture's numbers are only for information, and aren't settled, since the energy of one of its two charges isn't. At a charge of 0 the defect can capture a hole from the valence-band top, which frees 4.03 eV. The atoms then move, by 1.1 amu^½ Å in mass-weighted distance, and give 0.54 eV to phonons, so the emission peaks at 3.50 eV. Of that relaxation, 0.23 eV is the correction for the cell's size, mostly for the ions' polarisation beyond it. The motion and its forces are only those within the cell. By the forces that set off that motion, the phonons' mean energy is 80 meV, and so the Huang–Rhys factor is 6.7. That makes the band 0.49 eV wide at half its height in the cold, and 0.51 eV at 300 K. The two states' parabolas cross 5.7 eV up, which is the classical barrier to capture without light. Any error in HSE06's gap passes into these energies.", "At a charge of −1 the extra electrons spread widely from each of the search's usual starting structures that settled in PBEsol, whose conduction band lies too low. So three distorted starting structures were relaxed again at a k-point where that band lies 0.11 eV higher. None gave a settled structure with those electrons localised in the gap. A DX centre isn't ruled out.", "At a charge of 0 the electron is loosely trapped. In our tests such ones came out up to 1.1 eV deeper than in HSE06, so that charge's energy and levels aren't settled.", "These numbers aren't settled, and are only for information. With the Fermi level at the valence-band top, the formation energy came out at 0.36 eV at a charge of 0. A localised carrier's energy is from an orbital of the distorted cell without it, and moves with its band edge from r²SCAN to HSE06. Counted from the valence-band top, the runs put the level (+1/0) at 4.03 eV.", "O₂ is taken as no richer than at 1000 K and 1 bar, and all else is at 0 K. With the Fermi level less than 3.67 eV above the valence-band top its energy is below zero, so it would form until it had pushed the Fermi level back."]}, "run_times": {"this_property": ["Our DFT code, r²SCAN single point (15 atoms, 4×4×4 k-mesh): 8 s on 4 vCPUs (AMD EPYC).", "Our DFT code, HSE06 single point with band energies (15 atoms, 36 k-points, bands at 2 k-points): 39 s on 16 vCPUs (AMD EPYC).", "Our DFT code, r²SCAN single point with band energies (15 atoms, 100 k-points, bands at 4 k-points): 9 s on 4 vCPUs (AMD EPYC).", "Our DFT code, r²SCAN DFPT Γ-point phonons, permittivity and Born charges with their ground state (15 atoms, 4×4×4 k-mesh, further k-points of its own for the field's response): 44 s on 16 vCPUs (Intel Xeon).", "pydefect, finite-size charge corrections, 9 runs: 2 to 3 s each on 4 vCPUs, summing to 23 s.", "Its runs, timed or not, include those on the perfect crystal, and any on an element, but not those behind its hull of competing phases."]}}